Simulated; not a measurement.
{"film": "amorphous In–Ga oxide (In:Ga = 1:1)", "defect": "one H in an oxygen vacancy", "method": "Plane-wave PAW DFT in VASP 6.6.1, with the potentials In_d, Ga_d_GW, Zn, O and H, at 450 eV, in a periodic amorphous cell of about 72 metal atoms, made self-consistent at the one k-point (¼, ¼, ¼). Each run begins with a rough one in PBEsol, which in a charged cell gives a BRMIX warning, as it starts from neutral atoms. Every run is a single point at a structure that r²SCAN relaxed in our DFT code, in a cell that a learned potential had quenched. A defect's structure is a minimum from a search about one site. It needn't be the lowest there, nor its charge the stable one. The cell has one defect for about 100 O, and a uniform background cancels any charge. Its O are matched to the perfect film's by the least movement, which also names any vacant site, and a distance from the defect is from the nearest of that site and its H. r²SCAN and LAK are meta-GGAs, and HSE06 is a screened hybrid. A shift is a core electron's binding energy, as XPS sees it, less its element's mean in the perfect cell. An initial-state shift has no hole, and is that of the depth of r²SCAN's 1s level, for the metals too. A shift with the hole comes from the cost in total energy of taking an electron from one atom's O 1s, In 3d, Ga 2p or Zn 2p shell and out of the cell, while the valence electrons relax, without spin, and the atoms and the other core electrons are held. That cost less the 1s level's depth is set against its mean over eight O, or two atoms of that metal, drawn at random from the perfect cell, and the difference is added to the initial-state shift. A defect's cell is aligned with the perfect one on the levels of the half of the atoms that lie furthest from the defect. The atoms described are any hydroxyl's O, the nearest metal to any H on metal and, where electrons are trapped, the nearby metal or pair of metals whose spheres gain most s electrons in r²SCAN. Beside an H, those must also match the metals that hold the electrons in our DFT code. If that leaves no O or no metal, the most changed one is added, which is that within 4 Å whose 1s level the defect moves most, up or down. In, Ga and Zn count as bonded to O within 2.65, 2.35 and 2.5 Å, and to H within 2.45, 2.2 and 2.25, and H to O within 1.3.", "film's_making": "The film is modelled by 8 cubic, periodic and stoichiometric cells of 180 atoms, with no surface and no hydrogen of their own. A learned potential cooled each from a melt, at 10 K/ps from 1,900 to 700 K, at no pressure. r²SCAN relaxed the cells to zero pressure, though a cube keeps a shear stress of about 1 GPa, and aged them: it put a vacancy (neutral, and +2) or a proton at each O, or a hydride beside each metal atom, relaxed, undid that and relaxed again, and kept any form that was over 0.04 eV lower with no O–O or metal–metal bond. A wider search can still find lower ones. A sputtered or ALD film isn't made so, and its structure may differ.", "known_errors": "An initial-state shift can have the wrong sign beside a defect: in our first 450 or so defects, r²SCAN's hole added 0.4 to 1.0 eV at a hydroxyl, and took 0.3 to 1.0 eV from a metal with trapped electrons, 0.2 ± 0.1 from a hydride's metal and 0.1 ± 0.2 from an O beside a vacancy. Beside a charged defect that was alone, with no free carriers, the shifts would be roughly 0.2 eV higher for each positive charge and lower for each negative one, which can be 100% of them, and that isn't added. The few drawn atoms leave the zero of the shifts with a hole unsure by about 0.04 eV, or 8% of a shift of 0.5 eV. In five defects' cells, a cutoff of 600 eV or four k-points moved r²SCAN's shifts by at most 0.01 eV, or 2% of their mean size. Between gases, such shifts were within about 5% of those of PySCF with all electrons, though each metal had only two or three gases. No larger cell was tried, and no second code has repeated a film.", "lab_check": "Against hydroxyls' measured O 1s shifts in eight crystalline hydroxides and oxyhydroxides, r²SCAN's were 14% (0.16 eV) off on average, mostly too small, which passes our bar of 25%. LAK's and HSE06's were 12% off. In amorphous InGaZnO₄, ZnGa₂O₄ and ZnAl₂O₄, seven separations of O 1s from a metal's line, less the same in that metal's own oxide, were 92% (0.23 eV) off in r²SCAN, which misses that bar, though the sources themselves scatter by 0.1 to 0.3 eV. The shifts of metal–metal bonds in GaSe and InSe had the right sign and were 33% too small, but are too few for a test. No shift at a vacancy or a hydride was checked.", "series": "XPS shifts: single H atoms in oxygen vacancies in amorphous In–Ga oxide (In:Ga = 1:1)", "cell": {"name": "cell 4, site 131", "atoms_with_no_defect": "In36 Ga36 O108", "side_Å": 13.31, "film's_density_g/cm³": 6.02}, "charge": "−1", "hydrogen_is": "H on metal", "metals_about_the_vacant_site_in_the_perfect_film": "In2Ga", "atoms_within_4_Å_of_the_defect_or_described_below,_by_their_numbers_in_this_cell,_xyz_in_Å": "the vacant site: 0.54 -0.53 0.46; H 179: 0.00 0.00 0.00; Ga 51: 0.54 0.77 -1.22; In 7: 0.47 -2.24 0.89; In 29: 1.45 0.03 2.25; O 127: 0.27 2.55 -0.71; O 150: -2.57 0.05 -0.75; O 103: 3.08 0.52 1.04; O 100: -0.29 -0.76 3.16; O 109: 2.15 0.20 -1.93; O 148: -0.43 0.60 -2.81; O 121: 0.37 1.83 2.49; O 114: 0.48 -2.18 -2.33; Ga 46: -1.37 2.93 0.00; O 140: -1.02 -3.36 -0.10; O 131: 3.37 -2.21 -0.32; O 139: -2.32 2.14 1.37; In 14: 2.59 -1.88 -2.28; Ga 48: 4.22 -0.67 0.21; In 31: -1.45 1.01 3.28; Ga 62: 0.11 -0.91 -3.67; O 115: 0.10 -3.86 2.31; In 27: -2.49 1.19 -2.66; In 16: -3.85 0.70 0.80", "about_this_form": ["A wider search in r²SCAN has since found a lower form at this site and charge.", "Its H is bonded as at charge +1, and metals nearby trap the two further electrons. Except in Ga-rich films with no In, such forms nearly always lie over their site's form at +1 in HSE06, even with the Fermi level at the conduction edge."], "atoms": [{"line": "O 1s of atom 100", "is": "the most changed O within 4 Å", "neighbours_(and_how_many_O_each_metal_has)": "In at 2.11 Å (4 O), In at 2.11 Å (6 O), In at 2.12 Å (6 O)", "from_the_defect_Å": 2.83, "in_the_perfect_film": "In at 2.17 Å (5 O), In at 2.17 Å (5 O), In at 2.19 Å (6 O), In at 2.31 Å (6 O)", "moved_from_there_Å": 0.09, "initial-state_shift_in_r²SCAN_eV": -0.41, "of_which_the_change_from_the_perfect_film_eV": -0.56, "shift_with_the_hole_eV": {"r²SCAN": -0.91, "LAK": -0.97, "HSE06": -0.97}}, {"line": "Ga 2p of atom 51", "is": "the nearest metal to an H on metal", "neighbours": "O at 1.85, 1.87 and 1.88 Å; H at 1.54 Å; nearest metal Ga at 3.00 Å", "from_the_defect_Å": 1.54, "in_the_perfect_film": "O at 1.83, 1.85, 1.85 and 1.85 Å; nearest metal Ga at 3.03 Å", "moved_from_there_Å": 0.32, "initial-state_shift_in_r²SCAN_eV": -0.13, "of_which_the_change_from_the_perfect_film_eV": 0.01, "shift_with_the_hole_eV": {"r²SCAN": -0.35, "LAK": -0.39, "HSE06": -0.41}}, {"line": "In 3d of atom 7", "is": "a metal with a share of the trapped electrons", "neighbours": "O at 2.11 and 2.18 Å; nearest metal In at 2.83 Å", "from_the_defect_Å": 1.76, "in_the_perfect_film": "O at 2.10, 2.12, 2.14, 2.14, 2.31 and 2.36 Å; nearest metal In at 3.08 Å", "moved_from_there_Å": 1.6, "s_electrons_gained_in_r²SCAN": 0.32, "initial-state_shift_in_r²SCAN_eV": 0.35, "of_which_the_change_from_the_perfect_film_eV": 0.85, "shift_with_the_hole_eV": {"r²SCAN": -0.31, "LAK": -0.31, "HSE06": -0.34}}, {"line": "In 3d of atom 29", "is": "a metal with a share of the trapped electrons", "neighbours": "O at 2.09, 2.11, 2.11 and 2.13 Å; nearest metal In at 2.83 Å", "from_the_defect_Å": 2.08, "in_the_perfect_film": "O at 2.09, 2.09, 2.09, 2.13 and 2.17 Å; nearest metal Ga at 3.21 Å", "moved_from_there_Å": 0.13, "s_electrons_gained_in_r²SCAN": 0.05, "initial-state_shift_in_r²SCAN_eV": 0.12, "of_which_the_change_from_the_perfect_film_eV": 0.13, "shift_with_the_hole_eV": {"r²SCAN": -0.32, "LAK": -0.38, "HSE06": -0.35}}], "other_atoms_within_4_Å": {"columns": "the atom (and its neighbours), its distance from the defect in Å, its initial-state shift in r²SCAN, and the change in that from the perfect film, in eV", "rows": ["O 127 (Ga3) 2.66 0.09 -0.06", "O 150 (In3) 2.68 -0.76 -0.29", "O 103 (InGa2) 2.81 0.30 0.06", "O 109 (In2Ga) 2.90 -0.23 -0.07", "O 148 (InGa2) 2.91 0.03 -0.02", "O 121 (In3) 3.11 -0.01 -0.04", "O 114 (InGa2) 3.22 0.22 0.21", "Ga 46 (4 O) 3.23 0.07 0.00", "O 140 (In2Ga) 3.28 -0.20 0.42", "O 131 (In2Ga) 3.38 0.17 0.06", "O 139 (In3Ga, was In2Ga) 3.44 -0.11 0.18", "In 14 (6 O) 3.68 -0.05 0.03", "Ga 48 (4 O) 3.69 -0.13 0.11", "In 31 (6 O) 3.73 0.39 -0.17", "Ga 62 (4 O) 3.78 0.36 0.06", "O 115 (In4) 3.83 -0.55 -0.16", "In 27 (6 O, was 5 O) 3.83 -0.74 -0.26", "In 16 (6 O) 4.00 -0.37 -0.13"]}, "initial-state_shifts_in_r²SCAN_of_the_cell's_107_O": {"mean_change_from_the_perfect_film_of_the_12_within_4_Å_eV": -0.02, "greatest_eV": {"here": 0.92, "at_the_same_sites_in_the_perfect_film": 0.99}, "number_over_+0.8_eV": {"here": 2, "at_the_same_sites_in_the_perfect_film": 1}}, "rough_addition_to_the_shifts_beside_the_defect_if_it_were_alone,_with_no_background_or_free_carriers,_as_a_point_charge_in_the_film's_calculated_static_permittivity_eV": -0.2, "mean_seconds_for_one_hole_on_16_vCPUs,_with_the_last_two_starting_from_r²SCAN's_orbitals": {"the start in PBEsol": 324, "r²SCAN": 564, "LAK": 677, "HSE06": 3405}, "run_times": ["r²SCAN ground state, with core levels and field gradients, in VASP, 2 runs (180 atoms): 620 to 800 s each on 16 vCPUs (AMD EPYC, Intel Xeon).", "single points with a core hole in r²SCAN, then LAK, then HSE06, in VASP, 4 runs (180 atoms): 4,295 to 5,756 s each on 16 vCPUs (AMD EPYC).", "LAK ground state, with core levels and field gradients, in VASP (180 atoms): 1,174 s on 16 vCPUs (AMD EPYC).", "HSE06 ground state, with core levels and field gradients, in VASP (180 atoms): 2,993 s on 16 vCPUs (AMD EPYC)."]}